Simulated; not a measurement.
{"formula": "PdSn(BO3)2", "space_group": "P-1", "property": "effective masses", "method": {"name": "r²SCAN without spin–orbit coupling or phonons, as the bare bands' conductivity masses, averaged over each edge's carriers at 300 K", "program": "The DFT code and BoltzTraP2 26.3.1"}, "notes": ["A carrier's mass is the harmonic mean over directions.", "The distance to the next band is the least at one k-point, among the states within 0.1 eV of the edge.", "Values are capped at 50 mₑ. A heavier mass is only rough, and the interpolation's noise can make it far too light.", "Coordinates of k are in the reciprocal axes of the conventional cell.", "The remaining notes are on the crystal's structure and ground state.", "In our tests on compounds of Rh, Ir, Pd, Pt or Au with oxygen or a halogen, the gap in r²SCAN was typically 30 to 50% narrower than HSE06's, which may itself be too wide."], "caution": "Some of these results are doubtful; see the notes after them.", "structure": {"cell": {"a": 4.723, "b": 4.782, "c": 5.529, "alpha": 87.88, "beta": 69.9, "gamma": 64.75}, "sites": [["Pd", "1a", 0, 0, 0], ["Sn", "1g", 0, 0.5, 0.5], ["B", "2i", 0.4534, 0.8046, 0.2671], ["O", "2i", 0.2033, 0.0855, 0.2459], ["O", "2i", 0.2438, 0.2128, 0.736], ["O", "2i", 0.4099, 0.5434, 0.2913]], "relaxed_in": "r²SCAN", "starting_structure": "a calculated one from the Alexandria database"}, "values": {"electron_mass_mₑ": 2.4, "electron_masses_by_direction_mₑ": {"at 11° from [111]": 1.5, "at 17° from [01−1]": 2.1, "at 27° from [1−10]": 8.9}, "electron_density_of_states_mass_mₑ": 4.2, "effective_density_of_conduction_states_at_300_K_per_cm3": 2.2e+20, "conduction_bottom_at": "near k = (0.23, 0.35, 0.53)", "distance_to_the_next_conduction_band_eV": 2.3, "hole_mass_mₑ": 9.7, "hole_masses_by_direction_mₑ": {"at 15° from b": 5.0, "at 18° from [1−10]": 10, "at 3° from the normal to the ab plane": "over 50"}, "hole_density_of_states_mass_mₑ": 14, "effective_density_of_valence_states_at_300_K_per_cm3": 1.3e+21, "valence_top_at": "zone-boundary point k = (0, 0.5, 0)", "distance_to_the_next_valence_band_eV": 0.53}, "ground_state": {"method": "r²SCAN", "program": "dft", "energy_above_hull_meV_per_atom": 86, "magnetic_order": "none"}, "notes_on_the_results": {"notes": ["Holes, whose edge lies at the zone-boundary point k = (0, 0.5, 0): 5.03 mₑ at 15° from b, 10.4 at 18° from [1−10] and 67 at 3° from the normal to the ab plane, with a harmonic mean of 9.68. Their density-of-states mass, with all bands and valleys, is 14.0 mₑ. At the edge's own wavevector, the next band lies 0.95 eV lower. Among the states within 0.1 eV of the edge, that vertical distance falls to about 0.53 eV.", "HSE06 puts the valence top at zone-boundary point k = (0, 0.5, −0.5), so the holes' masses may differ from these.", "The gap of these bands, 1.37 eV, is well under HSE06's with spin–orbit coupling, 3.08, so their edges may be other states than the real ones, or have other shapes."], "on_the_method": {"known_error": "We have no test on bands as narrow as its holes', whose masses depend strongly on the functional, and whose real carriers often hop as small polarons."}}, "run_times": {"this_property": ["r²SCAN single point with band energies, 5 runs (10 atoms, 100 k-points): from 7 s (bands at 253 k-points) to 11 s (bands at 320 k-points) on 16 vCPUs (AMD EPYC), summing to 41 s.", "r²SCAN single point with band energies (10 atoms, 100 k-points, bands at 1 k-point): 10 s on 4 vCPUs (AMD EPYC).", "BoltzTraP2, band interpolation and Boltzmann transport (10 atoms, 2 bands, 780 irreducible k-points): 19 s on 4 vCPUs (Intel Xeon).", "Together these used 13 vCPU-minutes."]}}